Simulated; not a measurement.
{"series": "The Al vacancy on Al3V (D022)", "what_changes": "the face", "about": "These values are gathered from the members' own records, and the series may have further members that aren't given here. A pair of members is compared in the methods that have both. The methods disagree on it if two put it in opposite orders, each by more than any stated margin, and it's otherwise too close to tell if one is within that margin. Signs are counted likewise. A percentage is null where the mean size is within the margin. Agreement between methods doesn't show that they're right.", "quantities": [{"quantity": "its migration barrier in the easiest direction, in eV", "methods_and_checks": ["Plane-wave DFT, on the structures of each member's meta-GGA, which began from a learned potential's search. PBEsol and RPBE are single points. A migration barrier is the highest saddle of the lowest route found on which the defect advances without end, over the lowest form that has the same atoms, which needn't lie on that route. The faces are bare and relaxed, and are ideal cuts unless a note says otherwise. A plane's energy here is the mean of an ideal cut's two sides, so a single face of another plane can be lower. This method missed its lab check. The main method differed from 11 measured barriers of a metal's own adatom, on faces of Al, Cu, Ir, Rh and W, by 22% on average (9 too high), and gave no value for 1 more. Our limit for passing is 20%. Vacancies, formation energies and compounds' faces are unchecked."], "members": [{"member": "(001)"}, {"member": "(101)", "note": "Its cell has 88 sites. On the potential it also had a lower form that was too wide, deep or tangled to be followed. The search found other magnetic states, lower by up to 0.20 eV in r²SCAN. Their energies are used, but their structures weren't relaxed again. r²SCAN tends to overstate metals' magnetism. In r²SCAN the Al adatom on (101) forms for under 0.15 eV, so in equilibrium this face wouldn't stay as it was cut.", "r²SCAN": 0.62, "PBEsol": 0.7, "RPBE": 0.56}, {"member": "(112)"}]}, {"quantity": "its activation energy in the easiest direction, with its effective formation from the bulk at the exact composition, in eV", "methods_and_checks": ["Plane-wave DFT, on the structures of each member's meta-GGA, which began from a learned potential's search. PBEsol and RPBE are single points. A migration barrier is the highest saddle of the lowest route found on which the defect advances without end, over the lowest form that has the same atoms, which needn't lie on that route. The faces are bare and relaxed, and are ideal cuts unless a note says otherwise. A plane's energy here is the mean of an ideal cut's two sides, so a single face of another plane can be lower. This method missed its lab check. The main method differed from 11 measured barriers of a metal's own adatom, on faces of Al, Cu, Ir, Rh and W, by 22% on average (9 too high), and gave no value for 1 more. Our limit for passing is 20%. Vacancies, formation energies and compounds' faces are unchecked."], "members": [{"member": "(101)", "note": "Its cell has 88 sites. On the potential it also had a lower form that was too wide, deep or tangled to be followed. The search found other magnetic states, lower by up to 0.20 eV in r²SCAN. Their energies are used, but their structures weren't relaxed again. r²SCAN tends to overstate metals' magnetism. In r²SCAN the Al adatom on (101) forms for under 0.15 eV, so in equilibrium this face wouldn't stay as it was cut.", "r²SCAN": 0.94, "PBEsol": 1.06, "RPBE": 0.89}, {"member": "(112)"}]}]}